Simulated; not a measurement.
{"formula": "LiRhO2", "space_group": "R-3m", "property": "large polarons", "method": {"name": "r²SCAN, by Fröhlich's model and Feynman's solution of it, from the band masses, the Born charges and the vibrations at Γ", "program": "dft", "known_error": "In our tests on six simple semiconductors and halides, the electrons' coupling lay within 20% of the value that follows from measurements in five (listed by Devreese, arXiv:cond-mat/0004497) and was half of it in CuCl (whose measured phonon we took from memory), and holes, edges of d or f bands and compounds of Pb, Bi or Po weren't tested."}, "notes": ["Masses are in electron masses, at the polar phonons' energy from each band edge, and α is the Fröhlich coupling. The model leaves out short-range forces, which can trap a carrier whatever its α.", "Here k is in the reciprocal vectors of the cell that is given.", "The remaining notes are on the crystal's structure and ground state.", "In our tests on compounds of Rh, Ir, Pd, Pt or Au with oxygen or a halogen, the gap in r²SCAN was typically 30 to 50% narrower than HSE06's, which may itself be too wide."], "caution": "Some of these results are doubtful; see the notes after them.", "values": {"electron_frohlich_coupling": 1.98, "electron_polaron_binding_meV": 115, "electron_polaron_mass_m_e": 1.8, "hole_frohlich_coupling": 3.19, "hole_polaron_binding_meV": 190, "hole_polaron_mass_m_e": 7.4, "mean_longitudinal_polar_phonon_meV": 57}, "structure": {"cell": {"a": 3.04, "c": 14.09}, "sites": [["Li", "3a", 0, 0, 0], ["Rh", "3b", 0, 0, 0.5], ["O", "6c", 0, 0, 0.2434]], "relaxed_in": "r²SCAN", "starting_structure": "a calculated one from the Materials Project"}, "ground_state": {"method": "r²SCAN", "program": "dft", "energy_above_hull_meV_per_atom": 0, "magnetic_order": "none"}, "notes_on_the_results": {"notes": ["ε∞ is 6.35 and ε₀ is 21.3, and 1/ε∞ − 1/ε₀, as a mean over directions, is 0.113. The longitudinal polar modes that screen most lie between 26 and 78 meV. One mean stands for them only roughly.", "Electrons, at a point near k = (0.28, 0, 1.1): the conductivity mass is 1.2, and α uses ⟨√m⟩² = 1.2. Summed over the polar modes, α is 1.98, and with a mean phonon of 57 meV the length √(ħ/2mω) is 7.5 Å. The polaron is bound by 115 meV, and its mass is 1.8.", "Holes, at a point near k = (0.22, 0, 1.01): the conductivity mass is 3.6, and α uses ⟨√m⟩² = 3.1. Summed over the polar modes, α is 3.19, and with a mean phonon of 57 meV the length √(ħ/2mω) is 4.7 Å. The polaron is bound by 190 meV, and its mass is 7.4. So heavy a carrier, with so short a length, may really be a small polaron, which this model doesn't describe.", "Each band within 0.12 eV of an edge is calculated out to 0.4 Å⁻¹ from it, and interpolated smoothly between the calculated directions. The conductivity mass is from the carriers' mean squared speed in those bands, by Boltzmann's weights. Their kT is set to two fifths of the phonons' energy, so that a parabolic band's current would be carried at that energy.", "For the coupling and the range of masses, a band is taken as a parabola in each direction, which understates α and the polaron's mass where it flattens further out. Where it doesn't reach the phonons' energy, the parabola is fitted where it comes nearest to that, and is rough. In the coupling, a split-off band counts by its Boltzmann factor at 300 K, or is left out if it's over 0.04 eV away and flat in some direction. A polaron's mass is the conductivity mass times the factor that Feynman's whole solution gives for the ellipsoid that best fits its band."]}, "run_times": {"this_property": ["r²SCAN DFPT Γ-point phonons, permittivity and Born charges with their ground state (4 atoms, 392 k-points, further k-points of its own for the field's response): 12 s on 4 vCPUs (AMD EPYC).", "r²SCAN DFPT Γ-point phonons with their ground state (4 atoms, 1,728 k-points): 12 s on 16 vCPUs (AMD EPYC).", "r²SCAN single point with band energies, 4 runs (4 atoms, 256 k-points): from 4 s (bands at 1 k-point) to 8 s (bands at 197 k-points) on 4 vCPUs (AMD EPYC), summing to 23 s.", "Together these used 5.5 vCPU-minutes."]}}